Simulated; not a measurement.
{"formula": "MgHfCu2", "space_group": "Fm-3m", "property": "relaxed structure and formation energy", "method": {"name": "r²SCAN", "program": "dft", "known_error": "On alloys and other crystals with few anions or none in our tests, it missed measured formation enthalpies by 0.05 eV per atom and volumes by 1.5% on average. Its competing phases and elements may have used any of our builds. Put on one zero, their energies agreed within 0.13 meV per atom in nine of ten, but about one magnetic run in fifty ended in another state."}, "notes": ["A learned potential took the relaxation's first steps, and DFT finished it. No distortion of lower symmetry was looked for, except any that an order of spins or orbitals brings, so the crystal may be unstable against one.", "The values with spin–orbit coupling rest on a further run, with no atom moved. All the others leave it out.", "The hull is built from a list of measured and predicted phases of these elements, in the same method. Most of those were relaxed by a learned potential and then loosely by DFT, which in a few left the potential's cell as it was.", "In our tests the cohesive energies of 22 transition metals missed by 0.4 eV per atom on average, and a compound carries its elements' errors in proportion.", "The states at the Fermi level are averaged over about 0.1 eV.", "The formation energy is relative to hcp Mg, hcp Hf and fcc Cu.", "Our list of phases has no other structure of this formula, so none was compared."], "values": {"formation_energy_eV_per_atom": -0.145, "energy_above_hull_meV_per_atom": 9, "cohesive_energy_eV_per_atom": 4.11, "band_gap_eV": 0.0, "states_at_fermi_level_per_eV_per_atom": 0.4, "unenhanced_sommerfeld_coefficient_mJ_per_K2_per_mol_of_atoms": 0.95, "density_g_per_cm3": 8.76, "volume_Å3_per_atom": 15.63, "magnetic_order": "none", "formation_energy_with_spin_orbit_eV_per_atom": -0.145, "band_gap_with_spin_orbit_eV": 0.0, "states_at_fermi_level_with_spin_orbit_per_eV_per_atom": 0.42, "dimensions_of_bonding": 3, "is_polar": false, "nearest_neighbours_Å": {"Hf–Cu": 2.73, "Mg–Cu": 2.73}, "neighbours": {"Mg": "8 Cu at 2.73 Å and 6 Hf at 3.15 Å", "Hf": "8 Cu at 2.73 Å and 6 Mg at 3.15 Å", "Cu": "4 Mg at 2.73 Å, 4 Hf at 2.73 Å and 6 Cu at 3.15 Å"}, "lowest_mixture_of_other_formulas": [{"formula": "Hf7Cu10", "space_group": "Cmce", "share_of_atoms": 0.607, "formation_energy_eV_per_atom": -0.19, "structure_is_from": "the Materials Project"}, {"formula": "Mg2Cu", "space_group": "Fddd", "share_of_atoms": 0.357, "formation_energy_eV_per_atom": -0.095, "structure_is_from": "the Materials Project"}, {"formula": "MgCu2", "space_group": "Fd-3m", "share_of_atoms": 0.036, "formation_energy_eV_per_atom": -0.126, "structure_is_from": "the Materials Project"}], "energy_above_that_mixture_meV_per_atom": 9}, "structure": {"cell": {"a": 6.3}, "sites": [["Mg", "4a", 0, 0, 0], ["Hf", "4b", 0.5, 0.5, 0.5], ["Cu", "8c", 0.25, 0.25, 0.25]], "relaxed_in": "r²SCAN", "before_relaxation": {"source": "a calculated one from the Open Quantum Materials Database", "space_group": "Fm-3m", "cell": {"a": 6.322}, "sites": [["Mg", "4a", 0, 0, 0], ["Hf", "4b", 0.5, 0.5, 0.5], ["Cu", "8c", 0.25, 0.25, 0.25]]}}, "notes_on_the_results": {"notes": ["The relaxed crystal is itself among the listed phases, one built by analogy with a form of HfCu₂Zn.", "No lower state came from starting with parallel or opposed spins."]}, "run_times": {"relaxation_and_ground_state": ["The learned potential PET-MAD, first guess at the structure, which DFT may not use (4 atoms): 8 s on 4 vCPUs (Intel Xeon).", "r²SCAN single point, 7 runs: from 4 s (4 atoms, 8×8×8 k-mesh, light settings) to 14 s (8 atoms, 256 k-points, spin-polarised, light settings) on 4 vCPUs (AMD EPYC), summing to 56 s.", "r²SCAN relaxation, 2 runs (4 atoms, 4 steps): 9 s (9×9×9 k-mesh) and 16 s (15×15×15 k-mesh) on 4 vCPUs (AMD EPYC).", "r²SCAN single point with band energies (4 atoms, 9×9×9 k-mesh, bands at 132 k-points): 10 s on 4 vCPUs (AMD EPYC).", "r²SCAN single point with density of states (4 atoms, 13×13×13 k-mesh): 9 s on 4 vCPUs (AMD EPYC).", "r²SCAN+SOC single point with density of states (4 atoms, 13×13×13 k-mesh): 12 s on 16 vCPUs (AMD EPYC).", "Together these used 10 vCPU-minutes."]}}